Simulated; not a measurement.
{"formula": "NiSnF6", "space_group": "R-3", "property": "band gap", "method": {"name": "HSE06, without phonons or spin–orbit coupling, but for the values that name the coupling", "program": "dft", "known_error": "In our tests on 44 magnetic insulators of 3d metals, HSE06 missed the measured gap, mostly an edge of absorption, by 0.7 eV on average, and was usually too wide."}, "notes": ["Whether the gap is direct is judged in the zone of the magnetic cell, which is twice as large as the crystal's primitive cell and folds its bands.", "Excitations within a partly filled d shell can absorb light far below this gap.", "That is with the moments along c, and is only an estimate, since a magnet's band edges may be other states in the two methods.", "The remaining notes are on the crystal's structure and ground state.", "r²SCAN+U can choose the wrong magnetic order, or give one to a crystal that really has none."], "values": {"band_gap_eV": 5.41, "gap_type": "indirect, but nearly direct", "least_direct_gap_eV": 5.43, "band_gap_with_spin_orbit_eV": 5.4, "sizes_of_the_largest_moments_within_atomic_spheres_μB": {"Ni": 1.77}}, "structure": {"cell": {"a": 5.085, "c": 13.86}, "sites": [["Ni", "3a", 0, 0, 0], ["Sn", "3b", 0, 0, 0.5], ["F", "18f", 0.002, 0.3673, 0.2492]], "relaxed_in": "r²SCAN+U (U = 2.4 eV on Ni)", "starting_structure": "a calculated one from the Materials Project"}, "ground_state": {"method": "r²SCAN+U", "program": "dft", "energy_above_hull_meV_per_atom": 0, "band_gap_eV": 4.49, "band_gap_with_spin_orbit_eV": 4.48, "magnetic_order": "antiferromagnetic"}, "notes_on_the_results": {"notes": ["The gap with spin–orbit coupling is HSE06's, less the 0.01 eV that the coupling takes from the gap in r²SCAN+U on this structure."]}, "run_times": {"this_property": ["HSE06 single point (16 atoms, 32 k-points, spin-polarised): 41 s on 16 vCPUs (AMD EPYC)."]}}